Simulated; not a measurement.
{"formula": "CaY2Bi2", "space_group": "P4/mbm", "property": "relaxed structure and formation energy", "method": {"name": "r²SCAN+rVV10", "program": "dft"}, "notes": ["A learned potential took the relaxation's first steps, and DFT finished it. No distortion of lower symmetry was looked for, except any that an order of spins or orbitals brings, so the crystal may be unstable against one.", "The hull is built from a list of measured and predicted phases of these elements, in the same method. Most of those were relaxed by a learned potential and then loosely by DFT, which in a few left the potential's cell as it was.", "In our tests the cohesive energies of 22 transition metals missed by 0.4 eV per atom on average, and a compound carries its elements' errors in proportion.", "Without spin–orbit coupling, which lowers free atoms of Tl, Pb, Bi and Po, the cohesive energy is too high.", "The states at the Fermi level are averaged over about 0.1 eV.", "The formation energy is relative to fcc Ca, hcp Y (ferromagnetic in r²SCAN+rVV10, unlike the real metal; the moments lower that metal by about 40 meV per Y atom) and rhombohedral Bi.", "Our list of phases has no other structure of this formula, so none was compared."], "values": {"formation_energy_eV_per_atom": -0.916, "energy_above_hull_meV_per_atom": 74, "cohesive_energy_eV_per_atom": 4.12, "band_gap_eV": 0.0, "states_at_fermi_level_per_eV_per_atom": 0.27, "unenhanced_sommerfeld_coefficient_mJ_per_K2_per_mol_of_atoms": 0.64, "density_g_per_cm3": 7.01, "volume_Å3_per_atom": 30.14, "magnetic_order": "none", "formation_energy_with_spin_orbit_eV_per_atom": -0.893, "band_gap_with_spin_orbit_eV": 0.0, "states_at_fermi_level_with_spin_orbit_per_eV_per_atom": 0.28, "dimensions_of_bonding": 3, "is_polar": false, "nearest_neighbours_Å": {"Y–Bi": 3.16, "Ca–Bi": 3.21}, "neighbours": {"Ca": "4 Bi at 3.21 Å and 8 Y at 3.84 Å", "Y": "6 Bi (2 at 3.16 and 4 at 3.32 Å), 1 Y at 3.64 Å and 4 Ca at 3.84 Å", "Bi": "6 Y (2 at 3.16 and 4 at 3.32 Å), 2 Ca at 3.21 Å and 1 Bi at 3.59 Å"}, "lowest_mixture_of_other_formulas": [{"formula": "Y5Bi3", "space_group": "Pnma", "share_of_atoms": 0.48, "formation_energy_eV_per_atom": -0.889, "structure_is_from": "the Materials Project"}, {"formula": "Ca5Bi3", "space_group": "Pnma", "share_of_atoms": 0.32, "formation_energy_eV_per_atom": -1.048, "structure_is_from": "the Materials Project"}, {"formula": "YBi", "space_group": "Fm-3m", "share_of_atoms": 0.2, "formation_energy_eV_per_atom": -1.141, "structure_is_from": "the Materials Project"}], "energy_above_that_mixture_meV_per_atom": 74}, "structure": {"cell": {"a": 8.442, "c": 4.23}, "sites": [["Ca", "2a", 0, 0, 0], ["Y", "4h", 0.1526, 0.6526, 0.5], ["Bi", "4g", 0.3496, 0.8496, 0]], "relaxed_in": "r²SCAN+rVV10", "before_relaxation": {"source": "a calculated one from the Alexandria database", "space_group": "P4/mbm", "cell": {"a": 8.528, "c": 4.254}, "sites": [["Ca", "2a", 0, 0, 0], ["Y", "4h", 0.1527, 0.6527, 0.5], ["Bi", "4g", 0.3508, 0.8508, 0]]}}, "notes_on_the_results": {"notes": ["The values with spin–orbit coupling rest on a further run, with no atom moved. All the others leave it out. In our tests on four compounds of Pb, formation energies lay 0.12 eV per atom below measured enthalpies on average without the coupling, and 0.03 below with it. The coupling's change in the states at the Fermi level is only rough, above all near a band's edge, since its tetrahedra aren't corrected for the bands' curvature.", "No lower state came from starting with parallel spins.", "It has no gap, as the valence and conduction bands overlap, by at least 0.32 eV.", "With spin–orbit coupling it has no gap, as the valence and conduction bands overlap by at least 0.31 eV. Without it there is none, as they overlap by at least 0.32 eV. The two overlaps come from different k-points, so a change in them needn't all be the coupling's."], "on_the_method": {"known_error": "On compounds with a large volume per atom in our tests, it missed measured formation enthalpies by 0.06 eV per atom and volumes by 1.7% on average. Its competing phases and elements may have used any of our builds. Put on one zero, their energies agreed within 0.13 meV per atom in nine of ten, but about one magnetic run in fifty ended in another state."}}, "run_times": {"relaxation_and_ground_state": ["The learned potential PET-MAD, first guess at the structure, which DFT may not use (10 atoms): 16 s on 4 vCPUs (AMD EPYC).", "r²SCAN+rVV10 single point, 5 runs (10 atoms): from 12 s (108 k-points, light settings) to 23 s (108 k-points, spin-polarised, light settings) on 4 vCPUs (AMD EPYC), summing to 93 s.", "r²SCAN+rVV10 relaxation (10 atoms, 160 k-points, 4 steps): 8 s on 16 vCPUs (AMD EPYC).", "r²SCAN+rVV10 single point with band energies, 3 runs (10 atoms, 160 k-points): from 9 s (bands at 33 k-points) to 12 s (bands at 267 k-points) on 16 vCPUs (AMD EPYC), summing to 33 s.", "r²SCAN+rVV10 single point with density of states (10 atoms, 64 k-points, 512-point k-mesh for the density of states): 12 s on 16 vCPUs (AMD EPYC).", "r²SCAN+rVV10+SOC single point with density of states (10 atoms, 64 k-points, 512-point k-mesh for the density of states): 20 s on 16 vCPUs (AMD EPYC).", "r²SCAN+rVV10+SOC single point with band energies (10 atoms, 64 k-points, bands at 13 k-points): 13 s on 16 vCPUs (AMD EPYC).", "Together these used 30 vCPU-minutes."]}}